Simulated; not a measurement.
{"formula": "Ag5AuF8", "space_group": "I-4", "property": "relaxed structure and formation energy", "method": {"name": "r²SCAN", "program": "dft", "known_error": "On oxides and halides in our tests, it missed measured formation enthalpies by 0.07 eV per atom and volumes by 1% on average. Its competing phases and elements may have used any of our builds. Put on one zero, their energies agreed within 0.13 meV per atom in nine of ten, but about one magnetic run in fifty ended in another state."}, "notes": ["A learned potential took the relaxation's first steps, and DFT finished it. No distortion of lower symmetry was looked for, except any that an order of spins or orbitals brings, so the crystal may be unstable against one.", "The values with spin–orbit coupling rest on a further run, with no atom moved. All the others leave it out.", "The hull is built from a list of measured and predicted phases of these elements, in the same method. Most of those were relaxed by a learned potential and then loosely by DFT, which in a few left the potential's cell as it was.", "In our tests the cohesive energies of 22 transition metals missed by 0.4 eV per atom on average, and a compound carries its elements' errors in proportion.", "A label such as Ag1 counts that element's sites, in the structure's order.", "The formation energy is relative to fcc Ag, fcc Au and F₂ molecules.", "Our list of phases has no other structure of this formula, so none was compared.", "r²SCAN puts Cu's and Ag's filled d levels too high, so such a compound's gap is typically 1 to 2 eV too narrow, and can close."], "caution": "Some of these results are doubtful; see the notes after them.", "values": {"formation_energy_eV_per_atom": -1.171, "energy_above_hull_meV_per_atom": 45, "cohesive_energy_eV_per_atom": 2.94, "band_gap_eV": 0.53, "gap_is_direct": true, "least_direct_gap_eV": 0.53, "density_g_per_cm3": 7.5, "volume_Å3_per_atom": 14.05, "magnetic_order": "none", "formation_energy_with_spin_orbit_eV_per_atom": -1.175, "band_gap_with_spin_orbit_eV": 0.54, "least_direct_gap_with_spin_orbit_eV": 0.54, "dimensions_of_bonding": 3, "is_polar": false, "nearest_neighbours_Å": {"Au–F": 1.96, "Ag–F": 2.31}, "neighbours": {"Ag1": "8 F (4 at 2.44 and 4 at 2.59 Å) [distorted AgF₈ triangular dodecahedron]", "Ag2": "7 F at 2.31 to 2.81 Å [1 more F at 3.17 Å]", "Au": "4 F at 1.96 Å [AuF₄ square]", "F1": "1 Au at 1.96 Å and 4 Ag at 2.47 to 2.81 Å", "F2": "5 Ag at 2.31 to 2.52 Å"}, "shortest_distances_of_other_pairs_Å": {"Ag–Ag": 3.26, "Ag–Au": 3.32}, "lowest_mixture_of_other_formulas": [{"formula": "AgF", "space_group": "P6_3/mmc", "share_of_atoms": 0.571, "formation_energy_eV_per_atom": -1.159, "structure_is_from": "our own calculations"}, {"formula": "AgAuF4", "space_group": "I4/mcm", "share_of_atoms": 0.429, "formation_energy_eV_per_atom": -1.29, "structure_is_from": "the Materials Project"}], "energy_above_that_mixture_meV_per_atom": 45}, "structure": {"cell": {"a": 7.08, "c": 7.847}, "sites": [["Ag", "2a", 0, 0, 0], ["Ag", "8g", 0.1178, 0.2703, 0.6039], ["Au", "2c", 0, 0.5, 0.25], ["F", "8g", 0.0248, 0.224, 0.2594], ["F", "8g", 0.1128, 0.3146, 0.9223]], "relaxed_in": "r²SCAN", "before_relaxation": {"source": "a calculated one from the Alexandria database", "space_group": "I-4", "cell": {"a": 7.239, "c": 8.118}, "sites": [["Ag", "2a", 0, 0, 0], ["Ag", "8g", 0.1213, 0.2781, 0.6083], ["Au", "2c", 0, 0.5, 0.25], ["F", "8g", 0.0136, 0.2241, 0.2606], ["F", "8g", 0.1151, 0.3165, 0.9255]]}}, "notes_on_the_results": {"notes": ["With a gap as narrow as this crystal's, r²SCAN can put the wrong valley lowest, as it does in Ge.", "Through its 8 F, Ag1 shares faces with 4 Ag, edges with 4 Ag, and corners with 8 Ag and 4 Au. Through its 7 F, Ag2 shares a face with 1 Ag, edges with 8 Ag and 1 Au, and corners with 6 Ag and 1 Au. Through its 4 F, Au shares edges with 4 Ag, and corners with 8 Ag.", "The AgF in the mixture lies 20 meV per atom below a measured form, which is in space group Fm-3m (COD 9008598).", "No lower state came from starting with parallel or opposed spins.", "The band gap is direct, at Γ."]}, "run_times": {"relaxation_and_ground_state": ["The learned potential PET-MAD, first guess at the structure, which DFT may not use (14 atoms): 12 s on 4 vCPUs (Intel Xeon).", "r²SCAN single point, 6 runs (14 atoms): from 15 s (96 k-points, light settings) to 26 s (6×6×6 k-mesh) on 4 vCPUs (AMD EPYC), summing to 2.1 min.", "r²SCAN single point, 2 runs (spin-polarised, light settings): 16 s (14 atoms, 96 k-points) and 33 s (28 atoms, 64 k-points) on 16 vCPUs (AMD EPYC).", "r²SCAN relaxation (14 atoms, 96 k-points, 6 steps): 12 s on 16 vCPUs (AMD EPYC).", "r²SCAN single point with band energies (14 atoms, 108 k-points, bands at 87 k-points): 14 s on 16 vCPUs (AMD EPYC).", "r²SCAN single point with band energies (14 atoms, 108 k-points, bands at 3 k-points): 21 s on 4 vCPUs (AMD EPYC).", "r²SCAN+SOC single point with band energies (14 atoms, 4×4×4 k-mesh, bands at 7 k-points): 16 s on 16 vCPUs (AMD EPYC).", "Together these used 35 vCPU-minutes."]}}